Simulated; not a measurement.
{"formula": "NbCr2", "space_group": "Fd-3m", "property": "a calculation that gave no result", "of": "the elastic constants, and the bulk, shear and Young's moduli, in a hybrid", "method": {"name": "small strains in a hybrid, starting from the crystal as relaxed in r²SCAN0", "program": "dft", "in_general": "The crystal is strained slightly along each independent direction, in the hybrid that relaxed it and its own magnetic order. Each cell's atoms are relaxed on a coarse k-mesh, and r²SCAN's change of stress on a fine one corrects for that, except in a magnetic or correlated insulator, or where a strain nearly closes r²SCAN's gap. The moduli are Hill's means at 0 K. The DFT code relaxes the crystal and each strained cell's atoms, and gives the stresses. Our own scripts combine them and fit the constants."}, "notes": ["Its times may leave out other runs that it had begun."], "structure": {"origin_choice": 2, "cell": {"a": 7.296}, "sites": [["Nb", "8a", 0.125, 0.125, 0.125], ["Cr", "16d", 0.5, 0.5, 0.5]], "relaxed_in": "r²SCAN0", "starting_structure": "a measured one from the Crystallography Open Database"}, "notes_on_the_results": {"notes": ["The electrons did not reach self-consistency."]}, "run_times": {"this_calculation": ["r²SCAN relaxation in a fixed cell for the elastic constants, with its SCF unconverged, 4 runs (6 atoms, 13×13×13 k-mesh, spin-polarised): 44 s to 1.8 min each on 16 vCPUs, summing to 4.1 min."]}}